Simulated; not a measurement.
{"defect": "a vacancy of O", "place": "2.7 Å into the amorphous Si₂N₂O from interface 1, Si(001) under Si₂N₂O", "stack": "Si₂N₂O on Si(001)", "series": ["the O vacancy in a stack of Si₂N₂O on Si(001), by its depth at interface 1, Si(001) under Si₂N₂O"], "model": "The clean cell has 244 atoms and is 11.5 × 11.5 Å in the plane. It repeats 18 Å of Si and 10 Å of amorphous Si₂N₂O, with no vacuum. In the plane the Si has r²SCAN's lattice constant (a = 5.444 Å). The film is one small, fully bonded network of about 2.9 g/cm³, which stands in for the glass. The channel's atoms with one, two and three bonds to O or N number 2, 6 and 1 at interface 1, and 2, 6 and 1 at interface 2. The cell is one of 48 networks that were annealed by switching bonds under a model of springs, with eight H atoms on chosen sorts of site. The learned potential PET-MAD relaxed the lowest, and r²SCAN chose among eight for a low energy, a clean gap, a small field in the channel and a usual density. The first choice broke bonds as it aged, and this is a later one. The cell was aged until 47 anneals and pushes with PET-MAD proposed nothing that r²SCAN put 0.01 eV lower. r²SCAN then relaxed its atoms and its period. A real interface has many local structures, and this is only one.", "method": "Plane-wave PAW DFT in our DFT code, with waves that fade out about a cutoff of 510 eV and end at 561, the one k-point (¼, ¼, ¼) and 0.01 eV of Gaussian smearing. The meta-GGA r²SCAN and the screened hybrid HSE06 each relaxed all the atoms, at a fixed lattice. The learned potential PET-MAD, which knows no charge, relaxed 48 starts near this site and proposed 13 forms. Rough neutral single points, and then the relaxed states' orbitals, suggested which charges could be stable with the Fermi level between about -1.6 and 2.7 eV on HSE06's scale below. No charge past ±4 was tried, nor past ±2 in a cell that differs from the clean one only by an O atom or an added H. r²SCAN relaxed the likeliest forms, and some that were built by rule, with the charge +2, +1 or 0. In each charge that it held, it also relaxed any new form among the lowest two that another learned potential found from those forms and 32 or more distortions. That search had two rounds, whose starts and forms are counted together, repeats included. The second had more and other distortions, and handed up to twice as many forms to r²SCAN. HSE06 relaxed the lowest of them and further starts, with the charge 0. Each charge's lowest state was then solved again, in every functional, with a free spin and a search for lower electronic states. A charge counts only if it stays at the defect. Its periodic images are removed by this study's own solution of Komsa and Pasquarello's model, with a Gaussian charge and a fitted dipole between layers of calculated permittivity, lined up at the far atoms. As a check, HSE06 relaxed each state again in a cell of twice the area, without that search. A layer's band edges are calculated apart, in the same functional on a k-mesh, and lined up by the potential at its inner atoms. They are the bulk material's, and lack a thin layer's confinement, though a monolayer's are those of the lone sheet. A crystal's have r²SCAN's shift from spin–orbit coupling, which nothing else has, and a glass's lie in the tails of its bands. No energy has vibrations or temperature.", "known_errors": "Against 10 measured levels of dangling bonds at Si and SiC under SiO₂, HSE06 was 0.58 eV off on average (28% of the gap). That failed our check, as it did no better between like cases than predicting no change. On Si its +1/0 levels were on average 0.31 eV too low (28%), and its 0/−1 levels 0.13 eV too high (12%). On SiC those of a C adatom over a second-layer C, which may not be the measured centre, were 2.01 eV too high (62%). Against 46 measured levels of main-group defects in bulk crystals, placed in the middle of such stacks' channels, HSE06 gave a value for 43, and was 0.13 eV off on average (7% of the gap). That missed our marks, but beat predicting no change between like cases. Against 24 measured levels of transition metals placed likewise, HSE06 was 0.18 eV off on average (13% of the gap). That passed our check. Against 9 measured levels in insulators, which are less surely assigned, HSE06 gave a value for 7, and was 0.54 eV off on average (8% of the insulator's calculated gap), mostly too low. That missed our marks, but beat predicting no change between like cases. Against 36 measured valence offsets at insulators, HSE06 was 0.73 eV off on average (36% of their size), mostly too low. That missed our marks, but beat predicting no change between like cases. HSE06's isotropic hyperfine couplings were a median of 22% from 9 measured ones. That missed our marks, but beat predicting no change between like cases. A 4×4 k-mesh moved r²SCAN's formation energies of seven defects by up to 0.03 eV (about 1%) in a stack on Si that is 12 Å wide, and a Si vacancy's by 0.18 eV (about 5%) in one of 11 Å. The search for forms had one round unless the method says two, and it can miss a lower one, above all in a glass. After one round, a harder search put some charge over 0.1 eV lower in r²SCAN in 18 of 70 random defects, by 0.55 eV on average (19% of those formation energies) and up to 1.3. After two, a third round did so in 8 of 50 others, by 0.47 eV on average (23% of those formation energies) and up to 1.0. A state with fewer than two unpaired electrons had our DFT code's light search for lower electronic states, and its standard one lowered none of 180 such states. In 139 defects, VASP's r²SCAN levels on the same structures differed by 0.02 eV on average (0.8% of the first layer's HSE06 gap).", "notes": ["In HSE06's charge 0 one of the stack's own H atoms has left its bond (N167–H168), which makes another defect. Its energy and levels include that reaction.", "Other charges were tried only in r²SCAN, which gave none that HSE06 took up. This cell can't show a shallow level.", "The defect may have further levels in its own layer's wider gap, since a charge whose orbital lies in the bands of Si can't be kept on it here."], "conventions": "Edges, levels and orbitals count from each functional's own valence edge of Si, where that layer comes nearest to the defect. A formation energy has the Fermi level there, and exchanges atoms with O₂ molecules. Atoms keep their numbers in the clean stack. The near atoms' places count from the defect's centre, with z across the layers. Each is at its periodic image nearest that, so a bond may cross the cell's edge. An IAO charge is an atom's charge in our DFT code's intrinsic atomic orbitals.", "the_site_in_the_clean_stack_in_HSE06": {"atoms": [{"atom": "O220", "bonds_angstrom": ["Si 1.628", "Si 1.636"], "bond_angles_degrees": [116.7], "iao_charge": -0.89}], "distances_between_its_neighbours_angstrom": [2.78]}, "band_edges_eV": {"HSE06": {"Si": {"valence": 0.0, "conduction": 1.13}, "amorphous Si₂N₂O": {"valence": -1.59, "conduction": 3.41}}, "HISS": {"Si": {"valence": 0.0, "conduction": 1.41}, "amorphous Si₂N₂O": {"valence": -1.89, "conduction": 3.99}}, "TASK": {"Si": {"valence": 0.0, "conduction": 1.0}, "amorphous Si₂N₂O": {"valence": -1.48, "conduction": 3.82}}, "r²SCAN": {"Si": {"valence": 0.0, "conduction": 0.76}, "amorphous Si₂N₂O": {"valence": -1.23, "conduction": 2.84}}, "G₀W₀ from HSE06, in the bulk crystal, on HSE06's scale, with no like correction to the defect's levels": {"known_error": "G₀W₀'s edges aren't shown to be better than the hybrids'. It has no vertex terms or vibrations, its gap of Si is 1.41 eV, or 26% over the 1.12 measured at room temperature, and a start from r²SCAN made seven crystals' gaps 6 to 15% narrower.", "Si": {"valence": -0.55, "conduction": 0.86}}}, "lowest held charges as the Fermi level rises through the gap of Si": {"HSE06": ["0"], "HISS": ["0"], "TASK": ["0"], "r²SCAN": ["0"]}, "charge_states": [{"charge": "0", "formation_energy_eV": {"HSE06": 4.63, "HISS": 4.93, "r²SCAN": 4.85}, "in_HSE06": {"net_spin_moment_mu_B": 0, "atoms": [{"atom": "Si185", "bonds_angstrom": {"N146": 1.693, "N167": 1.771, "N140": 1.81, "Si184": 2.412}, "bond_angles_degrees": [89.4, 95.0, 108.8, 114.8, 114.9, 132.3], "iao_charge": 1.11, "iao_charge_in_the_clean_stack": 1.58}, {"atom": "Si184", "bonds_angstrom": {"N137": 1.714, "N136": 1.722, "N123": 1.753, "Si185": 2.412}, "bond_angles_degrees": [94.8, 98.3, 107.6, 109.8, 116.1, 124.4], "iao_charge": 1.15, "iao_charge_in_the_clean_stack": 1.54}, {"atom": "N164", "bonds_angstrom": {"H168": 1.02, "Si187": 1.68, "Si218": 1.69}, "bond_angles_degrees": [107.8, 113.4, 134.4], "iao_charge": -1.05, "iao_charge_in_the_clean_stack": -1.14}, {"atom": "Si179", "bonds_angstrom": {"N167": 1.689, "N126": 1.708, "N143": 1.727, "N140": 1.762}, "bond_angles_degrees": [93.8, 97.4, 99.1, 109.3, 124.3, 128.9], "iao_charge": 1.48, "iao_charge_in_the_clean_stack": 1.51}, {"atom": "N166", "bonds_angstrom": {"Si191": 1.591, "Si210": 1.629}, "bond_angles_degrees": [141.4], "iao_charge": -1.2, "iao_charge_in_the_clean_stack": -1.12}, {"atom": "N167", "bonds_angstrom": {"Si179": 1.689, "Si219": 1.743, "Si185": 1.771}, "bond_angles_degrees": [89.6, 116.7, 124.4], "iao_charge": -1.11, "iao_charge_in_the_clean_stack": -1.03}, {"atom": "H168", "bonds_angstrom": {"N164": 1.02}, "iao_charge": 0.31, "iao_charge_in_the_clean_stack": 0.33}], "distances_across_the_defect_angstrom": {"Si185–Si184": 2.41}, "new_bonds_angstrom": {"N140–Si179": 1.76, "N152–Si209": 2.17, "N164–H168": 1.02, "N167–Si185": 1.77, "Si184–Si185": 2.41}, "broken_bonds_angstrom": {"N164–Si179": 3.09, "N166–Si185": 3.16, "N167–H168": 3.24}, "largest_move_of_a_host_atom_angstrom": {"within 5 Å": 1.14, "beyond": 2.87}, "included_correction_for_periodic_images_eV": -0.01, "near_atoms_angstrom": {"Si184": [0.56, 0.16, -1.24], "Si185": [-1.32, -0.36, 0.19], "N167": [-0.88, -0.95, 1.8], "N136": [2.21, -0.09, -0.8], "H178": [1.75, 1.23, 1.39], "Si177": [2.54, 0.12, 0.88], "N123": [0.18, -0.94, -2.55], "N137": [0.42, 1.58, -2.19], "N146": [-2.4, -1.33, -0.67], "N140": [-2.59, 0.68, 0.94], "N145": [2.23, -1.4, 1.64], "N166": [-1.75, 2.54, -1.0], "N165": [1.67, -2.65, -0.98], "Si179": [-2.22, -0.15, 2.45], "Si210": [-0.25, 3.0, -1.45], "Si182": [1.7, -2.82, 0.73], "O231": [0.62, 3.37, -0.03], "Si219": [-0.71, -2.64, 2.21], "Si191": [-2.65, 2.32, 0.29], "N143": [-2.26, 1.2, 3.52], "N126": [-3.63, -0.93, 3.03], "H168": [-1.28, -0.06, 4.89], "Si187": [-0.19, -2.04, 5.22], "N164": [-1.46, -0.95, 5.34], "Si218": [-2.72, -0.73, 6.44]}}, "change of HSE06's formation energy in a cell of twice the area, eV": 0.01, "higher_forms_without_the_electronic_search": {"r²SCAN": [{"eV_higher": 0.22, "net_spin_moment_mu_B": 0, "new_bonds_angstrom": {"N152–Si209": 2.14, "N167–Si185": 1.93}, "broken_bonds_angstrom": {"N166–Si185": 3.42}}, {"eV_higher": 0.42, "net_spin_moment_mu_B": 0, "new_bonds_angstrom": {"Si184–Si185": 2.4}}]}}], "charges_tried_and_not_held": {"r²SCAN": {"+2": "a hole lay in the stack's own filled states, wholly or in part", "+1": "a hole lay in the stack's own filled states, wholly or in part"}}, "agreement_of_the_functionals": {"formation_energies_of_one_sign": "1 of 1"}, "run_times": ["r²SCAN relaxation in our DFT code, 12 runs (243 to 244 atoms): 43 to 512 s each on 16 vCPUs (AMD EPYC, Intel Xeon).", "search of the defect's forms with the learned potential PET-MAD, 2 runs (243 atoms): 268 to 520 s each on 16 vCPUs (AMD EPYC).", "r²SCAN single point with a search for lower states in our DFT code, 3 runs (243 to 244 atoms): 87 to 162 s each on 16 vCPUs (AMD EPYC, Intel Xeon).", "r²SCAN rough single points on the proposed forms in our DFT code, 4 runs (243 atoms): 55 to 78 s each on 16 vCPUs (AMD EPYC, Intel Xeon).", "relaxations with a learned potential, and not DFT, 2 runs (243 atoms): 8 to 14 s each on one shared H100.", "HSE06 relaxation in our DFT code, 2 runs (243 to 244 atoms): 251 to 593 s each on 16 vCPUs (AMD EPYC, Intel Xeon).", "HSE06 single point with a search for lower states in our DFT code, 2 runs (243 to 244 atoms): 364 to 1,310 s each on 32 vCPUs (AMD EPYC, Intel Xeon).", "HISS single point with a search for lower states in our DFT code, 2 runs (243 to 244 atoms): 365 to 811 s each on 32 vCPUs (AMD EPYC, Intel Xeon).", "TASK single point with a search for lower states in our DFT code, 2 runs (243 to 244 atoms): 93 to 334 s each on 16 vCPUs (AMD EPYC, Intel Xeon).", "HSE06 relaxation in our DFT code (488 atoms): 35 s on one H200.", "HSE06 relaxation in our DFT code (487 atoms): 2,842 s on 32 vCPUs (Intel Xeon)."]}